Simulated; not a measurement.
{"formula": "La3Ge2", "space_group": "P4/mbm", "property": "Bader charges", "method": {"name": "r²SCAN, with Bader's analysis of the density", "program": "our DFT code", "known_error": "In our tests on over 100 crystals, our DFT code's and VASP's mean charges of an element differed by 0.01 e in the median, and by about 0.3 e at most, in perchlorates, where our DFT code's match a calculation with all the electrons."}, "notes": ["Sites are numbered by element in the order of the structure's list, and are given only where an element's atoms differ by 0.05 e or more.", "A Bader charge is not an oxidation state: in a salt it's usually smaller, and in an alloy it also counts how the atoms share the space.", "Our own script averages the atoms' charges, and gives any maximum of the density on a bond between two like atoms of a non-metal or metalloid to those atoms.", "Electrons between the atoms, as in an electride, count as an atom's unless the density has a maximum there."], "caution": "The crystal's structure or ground state is in some doubt; see the notes after the results.", "values": {"mean_charges_e": {"La": 1.04, "Ge": -1.57}, "charges_of_unlike_sites_e": {"La1": 0.79, "La2": 1.17}, "mean_basin_volumes_Å3": {"La": 27.8, "Ge": 31.0}}, "structure": {"cell": {"a": 8.066, "c": 4.47}, "sites": [["La", "2a", 0, 0, 0], ["La", "4h", 0.1733, 0.6733, 0.5], ["Ge", "4g", 0.3838, 0.8838, 0]], "relaxed_in": "r²SCAN", "starting_structure": "a calculated one from the Alexandria database"}, "ground_state": {"method": "r²SCAN", "program": "our DFT code", "energy_above_hull_meV_per_atom": 67, "magnetic_order": "ferromagnetic", "kind_of_order_is_decided_in_this_method": null}, "notes_on_the_results": {"notes": ["The remaining notes are on the crystal's structure and ground state.", "DFT often gives a metal weak moments that the real one lacks, so this one's may not be real.", "A distortion to a lower symmetry strains the crystal by up to 0.3% and shifts atoms by up to 0.04 Å, which is averaged out in the structure that is given."]}, "run_times": {"this_property": ["Our DFT code, r²SCAN single point with Bader charges (10 atoms, 300 k-points, spin-polarised): 15 min on 4 vCPUs (Intel Xeon)."]}}